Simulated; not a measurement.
{"formula": "Sr5SiSb2", "space_group": "Pnma", "property": "spin–orbit splittings at the band edges", "method": {"name": "r²SCAN with spin–orbit coupling", "program": "dft", "known_error": "In our tests on 11 semiconductors with no atom heavier than tellurium, r²SCAN's split-off energies were typically 5% under the measured ones (in Carrier and Wei, arXiv:cond-mat/0403409), while its gaps are usually too narrow, and its spin splittings have had only one test against measurement (Sakano et al., arXiv:1205.3005)."}, "notes": ["The bands, and so the gap, were made self-consistent with spin–orbit coupling, with no atom moved.", "The crystal has an inversion, which with time reversal keeps every level twofold, so no band's spins are split.", "The remaining notes are on the crystal's structure and ground state.", "Without spin–orbit coupling, a narrow gap in r²SCAN+rVV10 of a compound of Sb, Te, Hg or Tl can be too wide as well as too narrow."], "values": {"r²SCAN_gap_without_the_coupling_eV": 0.78, "r²SCAN_gap_with_the_coupling_eV": 0.75, "valence_top_at": "Γ", "conduction_bottom_at": "Γ", "valence_spin_splitting_meV": 0, "valence_spin_splitting_coefficient_α_eV_Å": 0, "conduction_spin_splitting_meV": 0, "conduction_spin_splitting_coefficient_α_eV_Å": 0}, "structure": {"cell": {"a": 13.569, "b": 9.879, "c": 8.465}, "sites": [["Sr", "4c", 0.0002, 0.25, 0.0518], ["Sr", "4c", 0.194, 0.25, 0.6567], ["Sr", "4c", 0.2849, 0.25, 0.1792], ["Sr", "8d", 0.0835, 0.525, 0.3306], ["Si", "4c", 0.0066, 0.25, 0.4463], ["Sb", "8d", 0.1695, 0.0047, 0.9523]], "relaxed_in": "r²SCAN+rVV10", "starting_structure": "a guess, made by putting other elements into another crystal's structure, and relaxing or resizing it with learned potentials"}, "ground_state": {"method": "r²SCAN+rVV10", "program": "dft", "energy_above_hull_meV_per_atom": 3, "magnetic_order": "none"}, "notes_on_the_results": {"notes": ["Without the coupling, neither edge is a threefold level that lies clear of the other bands, so no split-off energy is given."]}, "run_times": {"this_property": ["r²SCAN single point (32 atoms, 12 k-points): 38 s on 4 vCPUs (AMD EPYC).", "r²SCAN single point (32 atoms, 36 k-points): 22 s on 16 vCPUs (AMD EPYC).", "r²SCAN single point with band energies, 2 runs (32 atoms, 24 k-points): 23 s (bands at 4 k-points) and 48 s (bands at 42 k-points) on 16 vCPUs (AMD EPYC).", "r²SCAN+SOC single point with band energies (32 atoms, 18 k-points, with a search for the band edges over many further k-points): 66 s on 16 vCPUs (AMD EPYC).", "Together these used 45 vCPU-minutes."]}}